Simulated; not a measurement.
{"formula": "Au6ZnGe2", "space_group": "C2/m", "property": "plasma frequency and Fermi velocity", "method": {"name": "r²SCAN", "program": "The DFT code and BoltzTraP2 26.3.1", "known_error": "In our tests on 28 metals, its plasma frequencies missed the measured ones by 13% in the median and were mostly too high, most of all in the magnets Fe and FeSn, at 1.7 and 2.6 times the measured."}, "notes": ["BoltzTraP2 interpolated the bands from 2732 irreducible k-points. The sums over the Fermi surface are at 300 K, without spin–orbit coupling. The plasma frequency is Drude's, unscreened. All electrons are taken to have one mean free path λ, which isn't calculated. Correlations that make electrons heavier are left out."], "values": {"plasma_frequency_eV": 6.07, "rms_fermi_velocity_1e5_m_per_s": 8.98, "resistivity_times_mean_free_path_1e-16_ohm_m2": 12.4, "lowest_plasma_frequency_eV": 5.74, "highest_plasma_frequency_eV": 6.4, "resistivity_times_mean_free_path_along_best_axis_1e-16_ohm_m2": 11.1, "resistivity_times_mean_free_path_along_worst_axis_1e-16_ohm_m2": 13.6}, "structure": {"cell": {"a": 11.574, "b": 4.738, "c": 7.495, "beta": 127.41}, "sites": [["Au", "4i", 0.1589, 0, 0.8439], ["Au", "4i", 0.3111, 0, 0.3448], ["Au", "4i", 0.4734, 0, 0.1549], ["Zn", "2a", 0, 0, 0], ["Ge", "4i", 0.137, 0, 0.4626]], "relaxed_in": "r²SCAN", "starting_structure": "a calculated one from the Alexandria database"}, "ground_state": {"method": "r²SCAN", "program": "dft", "energy_above_hull_meV_per_atom": 101, "magnetic_order": "none"}, "notes_on_the_results": {"notes": ["The plasma frequency is 6.40 eV along b, 6.06 at 10° from [10−1] and 5.74 at 20° from [101], with a root mean square of 6.07. On their own k-mesh, these sums have 0.32 states per eV and atom at the Fermi level.", "The resistivity times λ is 11.1 × 10⁻¹⁶ Ω m² along b, 12.9 at 5° from [10−1] and 13.6 at 25° from [101], with a harmonic mean of 12.4."]}, "run_times": {"this_property": ["r²SCAN single point with band energies, 9 runs (9 atoms, 288 k-points): from 11 s (bands at 137 k-points) to 29 s (bands at 911 k-points) on 16 vCPUs, summing to 3.2 min.", "BoltzTraP2, band interpolation and Boltzmann transport, 4 runs (9 atoms): from 8 s (4 bands, 137 irreducible k-points) to 42 s (5 bands, 2,732 irreducible k-points) on 4 vCPUs (Intel Xeon), summing to 75 s.", "Together these used 56 vCPU-minutes."]}}